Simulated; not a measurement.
{"formula": "Nd3Ni13B2", "space_group": "P6/mmm", "property": "sound speeds, the Debye temperature, and rough estimates of the thermal conductivity", "method": {"name": "Christoffel's equation for sound, starting from the crystal as relaxed in MS2", "program": "VASP 6.6.1", "in_general": "The elastic constants, from strained cells in the ground state's own method, give the speeds and the Debye temperature. Cahill's model gives the conductivity of a glass, and Slack's formula a rough one for the crystal, with no scattering calculated and the anharmonicity guessed from Poisson's ratio. In our test on 51 measured crystals, with r²SCAN's elastic constants, Slack's was typically off by a factor of 2.6, either way. The ground state's own program gives the stresses. Our own scripts fit the elastic constants to them, and apply the published formulas.", "caveats": ["Our PAW files hold the 4f electrons of Nd in the core, as those of a trivalent ion, so its 4f moments and levels are left out unless a method treats that shell by name."]}, "structure": {"cell": {"a": 4.963, "c": 10.761}, "sites": [["Nd", "1a", 0, 0, 0], ["Nd", "2e", 0, 0, 0.3265], ["Ni", "3g", 0.5, 0, 0.5], ["Ni", "4h", "1/3", "2/3", 0.3203], ["Ni", "6i", 0.5, 0, 0.1341], ["B", "2c", "1/3", "2/3", 0]], "relaxed_in": "MS2", "starting_structure": "a measured one from the Crystallography Open Database"}, "values": {"longitudinal_sound_speed_of_a_polycrystal_in_km/s": null, "shear_sound_speed_of_a_polycrystal_in_km/s": null, "Debye_mean_of_the_sound_speeds_in_km/s": null, "highest_sound_speed_in_any_direction_in_km/s": null, "lowest_sound_speed_in_any_direction_in_km/s": null, "acoustic_impedance_of_a_polycrystal_in_MRayl": null, "Debye_temperature_from_the_elastic_constants_in_K": null, "least_lattice_thermal_conductivity_at_300_K_by_Cahill's_model_in_W/(m_K)": null, "lattice_thermal_conductivity_at_300_K_by_Slack's_formula_in_W/(m_K)": null}, "notes_on_the_results": {"notes": ["Sound, from the elastic constants by VASP's MS2: not settled, since a strained cell's calculation failed."]}, "run_times": {"this_calculation": ["The learned potential PET-OMat, finite-difference Hessian to precondition DFT's relaxation, 3 runs (36 atoms): 12 to 14 s each on 4 vCPUs (AMD EPYC), summing to 39 s.", "VASP, MS2 relaxation in a fixed cell for the elastic constants, 2 runs (36 atoms, 300 k-points, spin-polarised): 3.7 h (2 steps) and 3.8 h (3 steps) on 32 vCPUs (AMD EPYC).", "VASP, MS2 relaxation in a fixed cell for the elastic constants, unfinished (36 atoms, 300 k-points, spin-polarised): 5.0 h on 32 vCPUs (AMD EPYC).", "Together these used 401 vCPU-hours."]}}